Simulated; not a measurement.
{"formula": "CoTaTe2", "space_group": "P3m1", "property": "electric field gradients and quadrupole couplings", "method": {"name": "r²SCAN+rVV10", "program": "dft", "known_error": "In our tests on 74 crystals, 83 quadrupole couplings of various elements lay typically 10% from the measured ones, and within 25% four times in five, though small ones can be far off."}, "notes": ["The gradients are for atoms at rest. Vzz is the tensor's principal value of largest size. A coupling is the size of eQVzz/h, for the isotope's tabulated quadrupole moment Q (Stone, IAEA, INDC(NDS)-0833, 2021). A site's number counts its element's sites in the structure's order.", "Spin–orbit coupling is left out, which can move the gradients at and beside Ta and Te. In our tests it moved some heavy elements' by next to nothing, and Bi's in Bi₂Se₃ by over half.", "The remaining notes are on the crystal's structure and ground state.", "Without spin–orbit coupling, a narrow gap in r²SCAN+rVV10 of a compound of Sb, Te, Hg or Tl can be too wide as well as too narrow.", "With spin–orbit coupling a gap in r²SCAN+rVV10 is usually too narrow, so it needn't be nearer the real one than the gap without."], "structure": {"cell": {"a": 3.975, "c": 6.916}, "sites": [["Co", "1a", 0, 0, 0], ["Ta", "1b", "1/3", "2/3", 0.1212], ["Te", "1a", 0, 0, 0.364], ["Te", "1c", "2/3", "1/3", 0.831]], "relaxed_in": "r²SCAN+rVV10", "starting_structure": "a calculated one from the Alexandria database"}, "values": {"sites": {"Co": {"Vzz_1e21_V_per_m2": -0.65, "asymmetry": 0.0, "Vzz_axis": "along c (towards a neighbouring Te)", "isotope": "59Co", "quadrupole_coupling_size_MHz": 6.58, "highest_NQR_line_MHz": 1.41}, "Ta": {"Vzz_1e21_V_per_m2": 10.5, "asymmetry": 0.0, "isotope": "181Ta", "quadrupole_coupling_size_MHz": 803, "highest_NQR_line_MHz": 172}, "Te1": {"Vzz_1e21_V_per_m2": 21.3, "asymmetry": 0.0}, "Te2": {"Vzz_1e21_V_per_m2": -13.1, "asymmetry": 0.0}}}, "ground_state": {"method": "r²SCAN+rVV10", "program": "dft", "energy_above_hull_meV_per_atom": 0, "magnetic_order": "none"}, "notes_on_the_results": {"notes": ["By Löwdin's projections, Co's d orbitals hold 8.02 electrons, and dxy + dx²−y² − (dxz + dyz)/2 − dz² is −0.11, with z along the axis of Vzz. These counts move charge from anions to cations, so they compare only between sites with like neighbours, and to about 0.03 electron. A positive imbalance makes Vzz more positive, but uneven p orbitals, which aren't counted, often outweigh it."]}, "run_times": {"this_property": ["r²SCAN+rVV10 single point with electric field gradients (4 atoms, 450 k-points): 14 s on 4 vCPUs (AMD EPYC).", "r²SCAN+rVV10 single point (4 atoms, 450 k-points): 15 s on 4 vCPUs (AMD EPYC).", "Together these used 1.9 vCPU-minutes."]}}